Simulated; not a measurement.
{"formula": "La2Ga2Si", "space_group": "C2/m", "property": "optical response and colour of a metal", "method": {"name": "r²SCAN", "program": "dft", "known_error": "In our tests on 21 metals, its reflectance near 633 nm missed the measured one by 4 percentage points in the median, but by 19 to 28 in copper, TiN and AuAl₂, and in an earlier test by 38 in VN."}, "notes": ["The spectrum is that of independent particles, without local fields or spin–orbit coupling. The free electrons' damping isn't calculated, but taken as 0.1 eV. The transitions between bands are smeared by 0.1 eV, and their lifetimes, which would smooth peaks and dips, are left out.", "A reflectance is a flat surface's at normal incidence, and the colour is that of its mirror reflection in daylight. They and ε are means over polarisations. The film is free-standing and has that mean ε, and the sunlight is AM1.5G. The sphere is far smaller than the wavelength, and a value for a range is a mean over photon energy.", "r²SCAN misplaces the f levels of La, so the transitions from or to them are unreliable.", "The lowest plasmon is taken as the first energy at which ε₁ rises through zero with an ε₂ under 2, or under 5 if that zero is sharp. The strongest peak of energy loss can lie far higher. Over 8 eV ε₁ often grazes zero, so the plasmon can be many eV wide, and another zero could have counted. Its energy hasn't been tested against measurement."], "caution": "The crystal's structure or ground state is in some doubt; see the notes after the results.", "structure": {"cell": {"a": 11.469, "b": 4.182, "c": 11.194, "beta": 111.91}, "sites": [["La", "4i", 0.091, 0, 0.4021], ["La", "4i", 0.2983, 0, 0.8635], ["Ga", "4i", 0.0291, 0, 0.9057], ["Ga", "4i", 0.3506, 0, 0.3639], ["Si", "4i", 0.4295, 0, 0.1859]], "relaxed_in": "r²SCAN", "starting_structure": "a calculated one from the Alexandria database"}, "values": {"unscreened_plasma_energy_of_free_electrons_eV": 2.76, "least_unscreened_plasma_energy_over_polarisations_eV": 2.56, "polarisation_of_plasmon_and_onset": "in the direction in which the crystal conducts best", "lowest_plasmon_eV": 13.18, "interband_onset_eV": null, "reflectance_percent": {"450 nm": 45, "550 nm": 48, "633 nm": 50, "650 nm": 51}, "permittivity_at_633_nm": {"ε1": 0.92, "ε2": 16}, "interband_ε2": {"0.5 eV": 42, "0.75 eV": 32, "1 eV": 25, "1.25 eV": 22, "1.5 eV": 22, "2 eV": 16, "3 eV": 13, "5 eV": 8.2}, "colour_CIELAB": {"L*": 75, "a*": 0, "b*": 3, "C*": 3}, "sunlight_absorbed_by_an_opaque_piece_percent": 48, "daylight_through_a_10_nm_film_percent": 28, "width_of_hyperbolic_range_eV": 0.0, "absorption_of_a_small_sphere_in_water_um2_per_um3": {"400 to 700 nm": 16, "700 to 1350 nm": 5.9}, "mean_interband_ε2_from_800_to_2500_nm": 27}, "ground_state": {"method": "r²SCAN", "program": "dft", "energy_above_hull_meV_per_atom": 60, "magnetic_order": "none"}, "notes_on_the_results": {"notes": ["The free electrons' plasma energy is 2.76 eV (3.0 along b, 2.7 at 10° from a and 2.6 nearly perpendicular to the ab plane). The plasmon is given for light polarised in the direction in which the crystal conducts best. That polarisation's ε₁ first rises through zero at 1.23 eV, but with an ε₂ of 21 that is too damped to count as a plasmon. The lowest zero that is sharp, or has little loss, is the plasmon at 13.18 eV.", "For light polarised in the direction in which the crystal conducts best, the ε₂ of the transitions between bands is already over 1 at 0.3 eV, the lowest energy that is looked at, so no onset is given. A clear window, in which it stays under 1 just above the plasmon, is looked for only where the plasmon lies under 5 eV.", "At 633 nm, by axis, ε is −2.1 + 15i at 35° from a, 1.1 + 16i along b and 3.8 + 18i at 13° from c. Depending on the polarisation, the reflectance runs from 49 to 52%, a contrast of 4 points by the unrounded values.", "The absorption of a small sphere of it in water has no strong, clear peak between 0.5 and 5 eV, but rises to 61 μm² per μm³ by 5 eV. The sphere's plasmon needs ε₁ near −3.5 and a small ε₂.", "From 3.05 eV to 4.32 eV, ε₁ is negative for one polarisation and positive for another, and that is the widest of several such stretches. But to count as hyperbolic it has to be larger in size than ε₂ in both, and no such range is 0.05 eV wide. Within that stretch it comes nearest at 3.70 eV, where ε is −2.2 + 12i along b and 2.2 + 11i at 47° from a.", "The remaining notes are on the crystal's structure and ground state.", "Another structure of this formula, one from OQMD in space group Cmcm, lies 51 meV per atom below the crystal."]}, "run_times": {"this_property": ["r²SCAN single point with independent-particle optics (10 atoms, 288 k-points, 144-point k-mesh for the optics, 171 bands, k·p interpolation between the k-points): 42 s on 16 vCPUs (AMD EPYC)."]}}